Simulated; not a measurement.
{"formula": "Y2P4O13", "space_group": "C222_1", "property": "Seebeck coefficient against doping and temperature", "of": {"carriers": "electrons"}, "method": {"name": "Boltzmann equation at a constant relaxation time, on HSE06's bands with spin–orbit coupling, as our own script fitted them to its levels and r²SCAN's", "program": "The DFT code and BoltzTraP2 26.3.1", "known_error": "In our only tests with gaps over 1 eV in r²SCAN, on three oxides and TiCoSb, whose gaps reach 2.2 eV, it fell short of all 14 measured coefficients, typically by a third. Our checks add no k-points between the lines that a note describes, so a value can occasionally be off by several times what they show, above all where many bands cross near an edge, as in a supercell."}, "notes": ["Each mass is that of one parabolic band with as many electrons and the same conductivity or Seebeck coefficient. The Seebeck mass is null where no such band was found.", "The values without an axis are for grains of all orientations side by side.", "While one sign of carrier conducts, the coefficient depends on how the relaxation time changes with energy, and not on its length. The second set of values has scattering in proportion to the density of states, which in doped crystals missed measurements by more, nearly always falling short, and sometimes had the wrong sign.", "The highest power factor is sought among the dopings of 10¹⁷ to 10²¹ per cm³ that give the coefficient the carriers' own sign, and leave the Fermi level within 0.5 eV of the gap.", "Doping only moves the Fermi level in the static crystal's bands, which is crude at 10²¹ per cm³. Phonon drag and polarons are left out, and whether the crystal can be so doped or so heated isn't calculated.", "The remaining notes are on the crystal's structure and ground state.", "The gap in r²SCAN is typically 20 to 30% too narrow, by our tests."], "caution": "The crystal's structure or ground state is in some doubt; see the notes after the results.", "values": {"net_doping_per_cm3": [1e+18, 1e+19, 1e+20, 1e+21], "seebeck_coefficient_microvolt_per_K": {"300 K": [-416, -224, -74, 2], "600 K": [-506, -310, -133, -14], "900 K": [-559, -362, -176, -37]}, "seebeck_coefficient_with_scattering_by_density_of_states_microvolt_per_K": {"300 K": [-370, -182, -47, 76], "600 K": [-457, -262, -92, 51], "900 K": [-508, -312, -128, 25]}, "seebeck_coefficient_by_axis_microvolt_per_K": {"a": {"300 K": [-415, -223, -75, 4], "600 K": [-506, -310, -134, -9], "900 K": [-559, -362, -176, -35]}, "b": {"300 K": [-415, -224, -74, 17], "600 K": [-505, -309, -132, -3], "900 K": [-557, -360, -173, -29]}, "c": {"300 K": [-417, -225, -74, -11], "600 K": [-506, -310, -133, -26], "900 K": [-561, -364, -178, -45]}}, "conductivity_over_relaxation_time_1e18_per_ohm_m_s": {"300 K": [0.05, 0.5, 4.8, 24], "600 K": [0.048, 0.48, 4.6, 22], "900 K": [0.044, 0.43, 4.1, 19]}, "conductivity_over_relaxation_time_by_axis_1e18_per_ohm_m_s": {"a": {"300 K": [0.05, 0.5, 4.7, 23], "600 K": [0.048, 0.48, 4.6, 21], "900 K": [0.043, 0.43, 4.0, 18]}, "b": {"300 K": [0.049, 0.48, 4.6, 21], "600 K": [0.046, 0.46, 4.4, 20], "900 K": [0.042, 0.41, 3.8, 17]}, "c": {"300 K": [0.052, 0.52, 5.0, 29], "600 K": [0.051, 0.5, 4.8, 25], "900 K": [0.046, 0.46, 4.3, 21]}}, "fermi_level_above_the_conduction_band_bottom_eV": {"300 K": [-0.06, 0.01, 0.13, 0.5], "600 K": [-0.17, -0.05, 0.12, 0.45], "900 K": [-0.32, -0.13, 0.08, 0.39]}, "conductivity_mass_in_electron_masses": {"300 K": [0.56, 0.56, 0.59, 1.2], "600 K": [0.58, 0.59, 0.61, 1.3], "900 K": [0.64, 0.65, 0.69, 1.5]}, "seebeck_mass_in_electron_masses": {"300 K": [0.55, 0.55, 0.55, null], "600 K": [0.55, 0.55, 0.55, null], "900 K": [0.55, 0.55, 0.56, 0.42]}, "highest_power_factor_over_relaxation_time_1e10_W_per_m_K2_s": {"300 K": 3.0, "600 K": 8.1, "900 K": 13}, "doping_at_that_power_factor_per_cm3": {"300 K": 3e+19, "600 K": 9e+19, "900 K": 1e+20}, "seebeck_coefficient_at_that_power_factor_microvolt_per_K": {"300 K": -134, "600 K": -140, "900 K": -159}, "gap_of_these_bands_eV": 7.61}, "structure": {"cell": {"a": 7.041, "b": 17.35, "c": 8.588}, "sites": [["Y", "8c", 0.2502, 0.1465, 0.1467], ["P", "8c", 0.2138, 0.4359, 0.2737], ["P", "8c", 0.2407, 0.1594, 0.5008], ["O", "4b", 0, 0.4109, 0.25], ["O", "8c", 0.0789, 0.3518, 0.9032], ["O", "8c", 0.0787, 0.1574, 0.3828], ["O", "8c", 0.2044, 0.0837, 0.6062], ["O", "8c", 0.2092, 0.1162, 0.8962], ["O", "8c", 0.2336, 0.4797, 0.7017], ["O", "8c", 0.244, 0.2278, 0.6067]], "relaxed_in": "r²SCAN", "starting_structure": "a calculated one from the Materials Project"}, "ground_state": {"method": "r²SCAN", "program": "dft", "energy_above_hull_meV_per_atom": 7, "magnetic_order": "none"}, "notes_on_the_results": {"notes": ["The bands are r²SCAN's, corrected by a fit to HSE06's own levels at 34 k-points. Near the edges the fit misses a point that is left out of it by about 1 meV, on average.", "The bands have a gap of 7.61 eV, against a gap of 6.43 eV in r²SCAN with spin–orbit coupling.", "Within 0.3 eV of their bottom, the conduction bands have minima at Γ (one valley).", "The sums count the calculated bands' states within 1.2 eV of the band edges, with BoltzTraP2's limit on the Fermi function's argument (fd._FD_XMAX) set to 60. For the second set, our script finds the mean squared velocity at each energy in bins of 0.005 meV, on up to eight randomly shifted k-meshes.", "BoltzTraP2 interpolated the bands from 189 k-points that symmetry leaves distinct, and misses further points near the edges by about 1 meV. The crystal's lattice planes lie up to 8.7 Å apart, so each k-point near a band edge was put on a line of 16 across the zone, at right angles to those planes. As a check, the sums were repeated with lines of half as many, and with a Fourier series that is smoother from one line to the next, each time with other random shifts. That changes the given tables of Seebeck coefficients and conductivities by 4% or less, with a coefficient's size taken as at least 86 μV/K and at most 500. Any that it changes by over 5%, or doesn't give, is null, as is an axis's coefficient wherever its conductivity is. So is any mass or power factor that rests on one, or itself changes by over 10%, or whose best doping isn't settled.", "The remaining notes are on the crystal's structure and ground state.", "Learned potentials relaxed some other structures of this formula and put them higher, and DFT didn't calculate them, so one may still be lower."]}, "run_times": {"this_property": ["r²SCAN+SOC single point with band energies, 6 runs (38 atoms, 24 k-points): from 19 s (bands at 2 k-points) to 2.1 min (bands at 53 k-points) on 16 vCPUs (AMD EPYC), summing to 5.6 min.", "Gaussian-process model of a hybrid's correction to the bands, 3 runs: 1 to 2 s each on 4 vCPUs (AMD EPYC), summing to 5 s.", "HSE06+SOC single point with band energies, 4 runs (38 atoms, 6 k-points, light settings): from 2.3 min (bands at 6 k-points) to 3.8 min (bands at 9 k-points) on 32 vCPUs (AMD EPYC), summing to 12 min.", "r²SCAN+SOC single point with band energies, 3 runs (38 atoms, 24 k-points): from 3.5 min (bands at 43 k-points) to 4.5 min (bands at 44 k-points) on 16 vCPUs (Intel Xeon), summing to 12 min.", "BoltzTraP2, band interpolation and Boltzmann transport, 3 runs (38 atoms, 56 bands): from 56 s (189 irreducible k-points) to 61 s (111 irreducible k-points) on 4 vCPUs (AMD EPYC), summing to 2.9 min.", "BoltzTraP2, band interpolation and search for valleys (38 atoms, 56 bands, 64 irreducible k-points): 3 s on 4 vCPUs (AMD EPYC).", "Together these used 12 vCPU-hours."]}}